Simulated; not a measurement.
{"formula": "Sc2CuAs", "space_group": "P2_1/m", "property": "electric field gradients and quadrupole couplings", "method": {"name": "r²SCAN", "program": "dft", "known_error": "In our tests on 74 crystals, 83 quadrupole couplings of various elements lay typically 10% from the measured ones, and within 25% four times in five, though small ones can be far off."}, "notes": ["The gradients are for atoms at rest. Vzz is the tensor's principal value of largest size. A coupling is the size of eQVzz/h, for the isotope's tabulated quadrupole moment Q (Stone, IAEA, INDC(NDS)-0833, 2021). A site's number counts its element's sites in the structure's order."], "caution": "Some of these results are doubtful; see the notes after them.", "structure": {"cell": {"a": 5.341, "b": 3.776, "c": 7.656, "beta": 108.59}, "sites": [["Sc", "2e", 0.202, 0.25, 0.4258], ["Sc", "2e", 0.7178, 0.25, 0.9332], ["Cu", "2e", 0.1314, 0.25, 0.7908], ["As", "2e", 0.6277, 0.25, 0.292]], "relaxed_in": "r²SCAN", "starting_structure": "a calculated one from the Alexandria database"}, "values": {"sites": {"Sc1": {"Vzz_1e21_V_per_m2": -1.04, "asymmetry": 0.6, "isotope": "45Sc", "quadrupole_coupling_size_MHz": 5.51, "highest_NQR_line_MHz": 1.13}, "Sc2": {"Vzz_1e21_V_per_m2": 1.14, "asymmetry": 0.93, "isotope": "45Sc", "quadrupole_coupling_size_MHz": 6.04, "highest_NQR_line_MHz": 1.17}, "Cu": {"Vzz_1e21_V_per_m2": 3.45, "asymmetry": 0.68, "Vzz_axis": "along b", "isotope": "63Cu", "quadrupole_coupling_size_MHz": 18.4, "highest_NQR_line_MHz": 9.86}, "As": {"Vzz_1e21_V_per_m2": 1.65, "asymmetry": 0.38, "isotope": "75As", "quadrupole_coupling_size_MHz": 12.4, "highest_NQR_line_MHz": 6.34}}}, "ground_state": {"method": "r²SCAN", "program": "dft", "energy_above_hull_meV_per_atom": 90, "magnetic_order": "none"}, "notes_on_the_results": {"notes": ["By Löwdin's projections, Cu's d orbitals hold 9.66 electrons, and dxy + dx²−y² − (dxz + dyz)/2 − dz² is 0.00, with z along the axis of Vzz. These counts move charge from anions to cations, so they compare only between sites with like neighbours, and to about 0.03 electron. A positive imbalance makes Vzz more positive, but uneven p orbitals, which aren't counted, often outweigh it.", "At Sc1, Sc2 and As, a coarser mesh of k-points may change the gradient by up to a quarter, or by 0.04 × 10²¹ V/m² where it is small.", "Where the asymmetry is near 1, Vzz's sign and axis say little."]}, "run_times": {"this_property": ["r²SCAN single point with electric field gradients, 2 runs (8 atoms): 21 s (1,260 k-points) and 33 s (2,574 k-points) on 16 vCPUs (AMD EPYC).", "r²SCAN single point (8 atoms, 616 k-points): 20 s on 16 vCPUs (AMD EPYC).", "Together these used 20 vCPU-minutes."]}}